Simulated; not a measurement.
{"formula": "C11H7ClFN3O", "space_group": "P-1", "property": "Bader charges", "method": {"name": "r²SCAN+rVV10, with Bader's analysis of the density", "program": "our DFT code", "known_error": "In our tests on over 100 crystals, our DFT code's and VASP's mean charges of an element differed by 0.01 e in the median, and by about 0.3 e at most, in perchlorates, where our DFT code's match a calculation with all the electrons."}, "notes": ["Sites are numbered by element in the order of the structure's list, and are given only where an element's atoms differ by 0.05 e or more.", "A Bader charge is not an oxidation state: in a salt it's usually smaller, and in an alloy it also counts how the atoms share the space.", "Our own script averages the atoms' charges, and gives any maximum of the density on a bond between two like atoms of a non-metal or metalloid to those atoms.", "The remaining notes are on the crystal's structure and ground state.", "In a crystal of molecules, the gap in r²SCAN+rVV10 was typically 35 to 45% narrower than by G₀W₀ in our tests."], "structure": {"cell": {"a": 5.526, "b": 8.197, "c": 11.658, "alpha": 103.03, "beta": 93.31, "gamma": 105.1}, "sites": [["C", "2i", 0.037, 0.3752, 0.1545], ["C", "2i", 0.0435, 0.0572, 0.352], ["C", "2i", 0.0439, 0.0777, 0.748], ["C", "2i", 0.0574, 0.5074, 0.2558], ["C", "2i", 0.1465, 0.3519, 0.5732], ["C", "2i", 0.1396, 0.8837, 0.5853], ["C", "2i", 0.1488, 0.4908, 0.6804], ["C", "2i", 0.1895, 0.7542, 0.8807], ["C", "2i", 0.3044, 0.1445, 0.776], ["C", "2i", 0.3761, 0.6223, 0.72], ["C", "2i", 0.3985, 0.7554, 0.8206], ["H", "2i", 0.0851, 0.8692, 0.199], ["H", "2i", 0.193, 0.3717, 0.1031], ["H", "2i", 0.2337, 0.6105, 0.2818], ["H", "2i", 0.243, 0.1123, 0.3823], ["H", "2i", 0.2456, 0.7165, 0.4567], ["H", "2i", 0.4282, 0.1405, 0.1481], ["H", "2i", 0.4667, 0.3807, 0.331], ["O", "2i", 0.3432, 0.3262, 0.5402], ["N", "2i", 0.0877, 0.7445, 0.4859], ["N", "2i", 0.3874, 0.957, 0.6172], ["N", "2i", 0.4697, 0.0887, 0.7124], ["Cl", "2i", 0.4306, 0.3133, 0.9011], ["F", "2i", 0.2061, 0.8846, 0.9774]], "relaxed_in": "r²SCAN+rVV10", "starting_structure": "a measured one from the Crystallography Open Database"}, "values": {"mean_charges_e": {"C": 0.33, "H": 0.17, "O": -1.22, "N": -0.88, "Cl": -0.23, "F": -0.69}, "charges_of_unlike_sites_e": {"C1": 0.02, "C2": 0.0, "C3": 0.02, "C4": -0.04, "C5": 1.49, "C6": 0.99, "C7": -0.03, "C8": 0.47, "C9": 0.68, "C10": -0.01, "C11": 0.02, "H1": 0.13, "H2": 0.09, "H3": 0.09, "H4": 0.19, "H5": 0.48, "H6": 0.09, "H7": 0.1, "N1": -1.32, "N2": -0.64, "N3": -0.69}, "mean_basin_volumes_Å3": {"C": 9.5, "H": 5.2, "O": 17.2, "N": 13.1, "Cl": 29.1, "F": 16.9}}, "ground_state": {"method": "r²SCAN+rVV10", "program": "our DFT code", "energy_above_hull_meV_per_atom": 336, "magnetic_order": "none"}, "notes_on_the_results": {"notes": ["The remaining notes are on the crystal's structure and ground state.", "Its volume ends 6% smaller than in the measured structure from which it began. The calculation leaves out thermal and zero-point expansion."]}, "run_times": {"this_property": ["Our DFT code, r²SCAN+rVV10 single point with Bader charges (48 atoms, 105 k-points): 43 s on 16 vCPUs (Intel Xeon)."]}}